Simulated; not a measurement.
{"formula": "Hf3Ag5", "space_group": "P4/mmm", "property": "plasma frequency and Fermi velocity", "method": {"name": "r²SCAN", "program": "The DFT code and BoltzTraP2 26.3.1", "known_error": "In our tests on 28 metals, its plasma frequencies missed the measured ones by 13% in the median and were mostly too high, most of all in the magnets Fe and FeSn, at 1.7 and 2.6 times the measured."}, "notes": ["BoltzTraP2 interpolated the bands from 891 irreducible k-points. The sums over the Fermi surface are at 300 K, without spin–orbit coupling. The plasma frequency is Drude's, unscreened. All electrons are taken to have one mean free path λ, which isn't calculated. Correlations that make electrons heavier are left out."], "structure": {"cell": {"a": 3.296, "c": 14.02}, "sites": [["Hf", "1a", 0, 0, 0], ["Hf", "2h", 0.5, 0.5, 0.1437], ["Ag", "1b", 0, 0, 0.5], ["Ag", "2g", 0, 0, 0.2709], ["Ag", "2h", 0.5, 0.5, 0.3861]], "relaxed_in": "r²SCAN", "starting_structure": "a calculated one from the Alexandria database"}, "values": {"plasma_frequency_eV": 3.59, "rms_fermi_velocity_1e5_m_per_s": 3.87, "resistivity_times_mean_free_path_1e-16_ohm_m2": 16.9, "lowest_plasma_frequency_eV": 3.58, "highest_plasma_frequency_eV": 3.59, "resistivity_times_mean_free_path_along_best_axis_1e-16_ohm_m2": 16.6, "resistivity_times_mean_free_path_along_worst_axis_1e-16_ohm_m2": 17.5}, "ground_state": {"method": "r²SCAN", "program": "dft", "energy_above_hull_meV_per_atom": 79, "magnetic_order": "none"}, "notes_on_the_results": {"notes": ["The plasma frequency is 3.59 eV in the ab plane and 3.58 along c, with a root mean square of 3.59. On their own k-mesh, these sums have 0.62 states per eV and atom at the Fermi level.", "The resistivity times λ is 16.6 × 10⁻¹⁶ Ω m² in the ab plane and 17.5 along c, with a harmonic mean of 16.9."]}, "run_times": {"this_property": ["r²SCAN single point with band energies, 2 runs (8 atoms, 288 k-points): 18 s (bands at 63 k-points) and 26 s (bands at 144 k-points) on 4 vCPUs (Intel Xeon).", "r²SCAN single point with band energies, 5 runs (8 atoms, 288 k-points): from 18 s (bands at 360 k-points) to 39 s (bands at 320 k-points) on 16 vCPUs (Intel Xeon), summing to 2.1 min.", "BoltzTraP2, band interpolation and Boltzmann transport, 4 runs (8 atoms): from 4 s (6 bands, 63 irreducible k-points) to 10 s (7 bands, 891 irreducible k-points) on 4 vCPUs (AMD EPYC), summing to 26 s.", "Together these used 38 vCPU-minutes."]}}